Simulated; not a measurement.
{"formula": "Rb3Y2PuTe6", "space_group": "C2/m", "property": "band gap", "method": {"name": "HSE06, without phonons or spin–orbit coupling", "program": "dft", "known_error": "We have no test on such magnets, and in our tests on four magnetic dioxides of actinides HSE06 missed the measured gap by 0.3 eV on average."}, "notes": ["Whether the gap is direct is judged in the zone of the magnetic cell, which is twice as large as the crystal's primitive cell and folds its bands.", "Spin–orbit coupling, which is left out, splits a partly filled f shell, and may change this gap markedly.", "The remaining notes are on the crystal's structure and ground state.", "A partly filled 5f shell has several states in r²SCAN, and a calculation can end in one that is up to 0.1 eV per atom above the lowest, with another gap and another ranking of the magnetic orders.", "r²SCAN+rVV10 can choose the wrong magnetic order, or give one to a crystal that really has none."], "caution": "The crystal's structure or ground state is in some doubt; see the notes after the results.", "structure": {"cell": {"a": 7.838, "b": 13.609, "c": 8.811, "beta": 107.3}, "sites": [["Rb", "2a", 0, 0, 0], ["Rb", "4g", 0, 0.335, 0], ["Y", "4h", 0, 0.1669, 0.5], ["Pu", "2d", 0, 0.5, 0.5], ["Te", "4i", 0.2292, 0, 0.7021], ["Te", "8j", 0.2369, 0.3307, 0.7029]], "relaxed_in": "r²SCAN+rVV10", "starting_structure": "a calculated one from the Alexandria database"}, "values": {"band_gap_eV": 1.98, "gap_type": "indirect", "least_direct_gap_eV": 2.11, "band_gap_with_spin_orbit_eV": null}, "ground_state": {"method": "r²SCAN+rVV10", "program": "dft", "energy_above_hull_meV_per_atom": 0, "band_gap_eV": 0.89, "band_gap_with_spin_orbit_eV": 0.81, "magnetic_order": "antiferromagnetic"}, "notes_on_the_results": {"notes": ["HSE06 with spin–orbit coupling isn't set up here for magnets. The change that the coupling makes in r²SCAN+rVV10 would leave a gap of 1.90 eV, but what it does to this partly filled shell there needn't hold in HSE06.", "The remaining notes are on the crystal's structure and ground state.", "The ground state's moments on plutonium are the spins alone, without the orbital moments that spin–orbit coupling brings. The real moments on plutonium, and their order, may be quite different, or they may vanish.", "In its magnetic order, a distortion strains the crystal by up to 0.2%, which is averaged out in the structure that is given."]}, "run_times": {"this_property": ["HSE06 single point with band energies, 2 runs (24 atoms, 8 k-points, bands at 6 k-points, spin-polarised): 32 to 33 min each on 32 vCPUs (Intel Xeon).", "PBEsol+U single point, 2 runs (24 atoms, 4 k-points, spin-polarised): 21 to 76 s each on 4 vCPUs (Intel Xeon).", "PBEsol+U search for the lowest filling of the orbitals (24 atoms, 4 k-points, spin-polarised, light settings): 6.9 min on 4 vCPUs (Intel Xeon).", "Together these used 35 vCPU-hours."]}}